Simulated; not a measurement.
{"formula": "Y2Au3Zn2", "space_group": "Cmcm", "property": "plasma frequency and Fermi velocity", "method": {"name": "r²SCAN", "program": "The DFT code and BoltzTraP2 26.3.1", "known_error": "In our tests on 28 metals, its plasma frequencies missed the measured ones by 13% in the median and were mostly too high, most of all in the magnets Fe and FeSn, at 1.7 and 2.6 times the measured."}, "notes": ["BoltzTraP2 interpolated the bands from 924 irreducible k-points. The sums over the Fermi surface are at 300 K, without spin–orbit coupling. The plasma frequency is Drude's, unscreened. All electrons are taken to have one mean free path λ, which isn't calculated. Correlations that make electrons heavier are left out."], "structure": {"cell": {"a": 4.028, "b": 19.229, "c": 7.444}, "sites": [["Y", "4c", 0, 0.058, 0.25], ["Y", "4c", 0, 0.8465, 0.25], ["Au", "4c", 0, 0.2277, 0.25], ["Au", "8f", 0, 0.4346, 0.0599], ["Zn", "8f", 0, 0.3077, 0.555]], "relaxed_in": "r²SCAN", "starting_structure": "a calculated one from the Alexandria database"}, "values": {"plasma_frequency_eV": 3.86, "rms_fermi_velocity_1e5_m_per_s": 4.79, "resistivity_times_mean_free_path_1e-16_ohm_m2": 17.0, "lowest_plasma_frequency_eV": 2.58, "highest_plasma_frequency_eV": 5.31, "resistivity_times_mean_free_path_along_best_axis_1e-16_ohm_m2": 9.43, "resistivity_times_mean_free_path_along_worst_axis_1e-16_ohm_m2": 31.0}, "ground_state": {"method": "r²SCAN", "program": "dft", "energy_above_hull_meV_per_atom": 42, "magnetic_order": "none"}, "notes_on_the_results": {"notes": ["The plasma frequency is 5.31 eV along a, 3.13 along c and 2.58 along b, with a root mean square of 3.86. On their own k-mesh, these sums have 0.51 states per eV and atom at the Fermi level.", "The resistivity times λ is 9.43 × 10⁻¹⁶ Ω m² along a, 26.0 along c and 31.0 along b, with a harmonic mean of 17.0."]}, "run_times": {"this_property": ["r²SCAN single point with band energies, 8 runs (14 atoms, 144 k-points): from 14 s (bands at 62 k-points) to 52 s (bands at 320 k-points) on 16 vCPUs, summing to 4.5 min.", "BoltzTraP2, band interpolation and Boltzmann transport, 4 runs (14 atoms, 11 bands): from 3 s (62 irreducible k-points) to 6 s (924 irreducible k-points) on 4 vCPUs (AMD EPYC), summing to 16 s.", "Together these used 72 vCPU-minutes."]}}